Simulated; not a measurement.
{"formula": "BaCuF5", "space_group": "Immm", "property": "magnetic ground state among collinear orders", "method": {"name": "r²SCAN", "program": "dft", "known_error": "On insulators without a U in our tests, it told rightly whether a magnet has a net moment or is an antiferromagnet in 124 of 135, missed measured ordered moments by 0.4 μB on average, and gave an order to 9 of 22 that really have none. Its competing phases and elements may have used one too. Put on one zero, their energies agreed within 0.13 meV per atom in nine of ten, but about one magnetic run in fifty ended in another state."}, "caution": "Some of these results are doubtful; see the notes after them.", "values": {"magnetic_order": "none", "kind_of_order_is_decided_in_this_method": true, "net_moment_μB_per_formula_unit": 0.0}, "structure": {"cell": {"a": 4.66, "b": 5.325, "c": 7.737}, "sites": [["Ba", "2a", 0, 0, 0], ["Cu", "2c", 0.5, 0.5, 0], ["F", "2d", 0.5, 0, 0.5], ["F", "8l", 0, 0.2389, 0.3419]], "relaxed_in": "r²SCAN", "starting_structure": "a calculated one from the Alexandria database"}, "ground_state": {"method": "r²SCAN", "program": "dft", "energy_above_hull_meV_per_atom": 73}, "notes_on_the_results": {"notes": ["Another structure of this formula, one built by analogy with a form of CuMgF₅, in space group P-1, lies 49 meV per atom below the crystal.", "No lower state came from starting with parallel or opposed spins.", "In r²SCAN, a gap as narrow as this crystal's is often half the real one, or less."]}}